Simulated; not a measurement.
{"formula": "Ti5IrPd4", "space_group": "P4/mmm", "property": "magnetic ground state among collinear orders", "method": {"name": "r²SCAN", "program": "dft", "known_error": "On metals with no moment on V to Ni or in an f shell in our tests, it told rightly whether a magnet has a net moment or is an antiferromagnet in 4 of 7, gave moments to 7 of 18 that have no magnetic order, and made weak magnets' moments several times too large. Its competing phases and elements may have used any of our builds. Put on one zero, their energies agreed within 0.13 meV per atom in nine of ten, but about one magnetic run in fifty ended in another state."}, "notes": ["The moments are spins alone, and a site's is that within a sphere whose radius is about 0.4 of its atom's shortest bond.", "A label such as Ti1 counts that element's sites, in the structure's order.", "The values with spin–orbit coupling rest on a further run, with no atom moved and the spins started along c. All the others leave it out.", "r²SCAN can give a metal moments that are too large, or that the real one lacks, and can choose the wrong order."], "caution": "Some of these results are doubtful; see the notes after them.", "values": {"magnetic_order": "antiferromagnetic", "kind_of_order_is_decided_in_this_method": false, "net_moment_μB_per_formula_unit": 0.0, "site_moments_μB": {"Ti1": [0.66, -0.66], "Ti2": [0.65, -0.65], "Ti3": [0.42, -0.42]}, "with_spin_orbit": {"sizes_of_spin_moments_μB": {"Ti": {"from": 0.4, "to": 0.67}}}, "without_it_on_the_same_k_points": {"sizes_of_spin_moments_μB": {"Ti": {"from": 0.4, "to": 0.67}}}, "list_of_orders": [{"order": "the ground state's order (spins opposed in all of the Ti3–Ti3 pairs at 3.54 Å, all of the Ti1–Ti2 pairs at 3.82 Å and all of the Ti2–Ti3 pairs at 3.85 Å)", "energy_meV_per_magnetic_atom": -8.9}, {"order": "spins opposed in all of the Ti3–Ti3 pairs at 3.54 Å, all of the Ti1–Ti2 pairs at 3.82 Å and half of the Ti2–Ti3 pairs at 3.85 Å", "energy_meV_per_magnetic_atom": -8.9}, {"order": "spins opposed in all of the Ti3–Ti3 pairs at 3.54 Å, all of the Ti1–Ti2 pairs at 3.82 Å and none of the Ti2–Ti3 pairs at 3.85 Å", "energy_meV_per_magnetic_atom": -7.5}, {"order": "parallel spins", "energy_meV_per_magnetic_atom": 0}]}, "structure": {"cell": {"a": 2.853, "c": 18.879}, "sites": [["Ti", "1a", 0, 0, 0], ["Ti", "2g", 0, 0, 0.2021], ["Ti", "2g", 0, 0, 0.4063], ["Ir", "1d", 0.5, 0.5, 0.5], ["Pd", "2h", 0.5, 0.5, 0.1015], ["Pd", "2h", 0.5, 0.5, 0.3035]], "relaxed_in": "r²SCAN", "starting_structure": "a calculated one from the Alexandria database"}, "ground_state": {"method": "r²SCAN", "program": "dft", "energy_above_hull_meV_per_atom": 27}, "notes_on_the_results": {"notes": ["By their coarse meshes of k-points, the list's energies can be several meV off.", "The magnetic order is undecided, since the lowest states are too close to rank with confidence. One of them has a net moment of 0.9 μB per formula unit, and the values are for another. Spins are parallel out to 2.85 Å, and opposed in all of the Ti3–Ti3 pairs at 3.54 Å and in all of the Ti1–Ti2 pairs at 3.82 Å. The spins form alternating (001) layers, 3.5 to 3.9 Å apart.", "This is the lowest state found from 31 collinear starts. The list's distances and energies, per Ti, are from rougher runs with fewer k-points, on the structure relaxed from parallel spins. With the full k-points, and relaxed only where that promised a gain, this state lies 9.9 meV per Ti below parallel spins. Relaxing this order promised next to no gain, so its structure is the one to which the parallel start relaxed. The list leaves out further states, from −7.1 up."]}}